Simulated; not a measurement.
{"formula": "Pb(OH)I", "space_group": "Pnma", "property": "spin–orbit splittings at the band edges", "method": {"name": "r²SCAN with spin–orbit coupling", "program": "dft", "known_error": "In our tests on 11 semiconductors with no atom heavier than tellurium, r²SCAN's split-off energies were typically 5% under the measured ones (in Carrier and Wei, arXiv:cond-mat/0403409), while its gaps are usually too narrow, and its spin splittings have had only one test against measurement (Sakano et al., arXiv:1205.3005)."}, "notes": ["The bands, and so the gap, were made self-consistent with spin–orbit coupling, with no atom moved.", "The crystal has an inversion, which with time reversal keeps every level twofold, so no band's spins are split.", "Coordinates of k are in the reciprocal axes of the conventional cell.", "The remaining notes are on the crystal's structure and ground state.", "The gap in r²SCAN is typically 20 to 30% too narrow, by our tests.", "With spin–orbit coupling a gap in r²SCAN is usually too narrow, so it needn't be nearer the real one than the gap without."], "values": {"r²SCAN_gap_without_the_coupling_eV": 3.24, "r²SCAN_gap_with_the_coupling_eV": 2.63, "valence_top_at": "Γ", "conduction_bottom_at": "near k = (0.29, 0.29, 0)", "valence_spin_splitting_meV": 0, "valence_spin_splitting_coefficient_α_eV_Å": 0, "conduction_spin_splitting_meV": 0, "conduction_spin_splitting_coefficient_α_eV_Å": 0}, "structure": {"cell": {"a": 7.913, "b": 4.233, "c": 10.558}, "sites": [["Pb", "4c", 0.1803, 0.25, 0.0794], ["O", "4c", 0.3858, 0.25, 0.4656], ["H", "4c", 0.3145, 0.25, 0.3911], ["I", "4c", 0.4483, 0.25, 0.819]], "relaxed_in": "r²SCAN", "starting_structure": "a calculated one from the Materials Project"}, "ground_state": {"method": "r²SCAN", "program": "dft", "energy_above_hull_meV_per_atom": 0, "magnetic_order": "none"}, "notes_on_the_results": {"notes": ["Without the coupling, neither edge is a threefold level that lies clear of the other bands, so no split-off energy is given."]}, "run_times": {"this_property": ["r²SCAN+SOC single point with band energies (16 atoms, 36 k-points, with a search for the band edges over many further k-points): 15 s on 16 vCPUs (AMD EPYC)."]}}